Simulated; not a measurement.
{"formula": "NaBiCu2F8", "space_group": "I422", "property": "Bader charges", "method": {"name": "r²SCAN+U (U = 3 eV on Cu), with Bader's analysis of the density", "program": "our DFT code", "known_error": "In our tests on over 100 crystals, our DFT code's and VASP's mean charges of an element differed by 0.01 e in the median, and by about 0.3 e at most, in perchlorates, where our DFT code's match a calculation with all the electrons."}, "notes": ["A Bader charge is not an oxidation state: in a salt it's usually smaller, and in an alloy it also counts how the atoms share the space.", "Our own script averages the atoms' charges, and gives any maximum of the density on a bond between two like atoms of a non-metal or metalloid to those atoms.", "The values leave out spin–orbit coupling.", "The remaining notes are on the crystal's structure and ground state.", "In our tests on five chlorides and bromides, the gap in r²SCAN with a U was up to 1.5 eV too narrow. We have tested no fluoride, whose gap may be several eV too narrow.", "r²SCAN+U can choose the wrong magnetic order, or give one to a crystal that really has none.", "Where Cu is beyond divalent, the gap and the moments can be false: r²SCAN with a U gave both to LaCuO₃, whose films are paramagnetic metals (Wang et al., arXiv:2504.07369, 2025)."], "structure": {"cell": {"a": 5.421, "c": 10.439}, "sites": [["Na", "2a", 0, 0, 0], ["Bi", "2b", 0, 0, 0.5], ["Cu", "4d", 0, 0.5, 0.25], ["F", "16k", 0.1753, 0.3174, 0.6242]], "relaxed_in": "r²SCAN+U (U = 3 eV on Cu)", "starting_structure": "a calculated one, made by putting other elements into a structure from the Materials Project or the Crystallography Open Database and relaxing it with the learned potential PET-OMat"}, "values": {"mean_charges_e": {"Na": 0.91, "Bi": 2.3, "Cu": 1.42, "F": -0.76}, "mean_basin_volumes_Å3": {"Na": 8.0, "Bi": 15.7, "Cu": 10.2, "F": 13.6}}, "ground_state": {"method": "r²SCAN+U", "program": "our DFT code", "energy_above_hull_meV_per_atom": 0, "magnetic_order": "antiferromagnetic"}, "run_times": {"this_property": ["Our DFT code, r²SCAN+U single point with Bader charges (24 atoms, 128 k-points, spin-polarised): 37 s on 16 vCPUs (Intel Xeon)."]}}